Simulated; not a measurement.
{"formula": "BaAg2RuBr8", "space_group": "P-1", "property": "Bader charges", "method": {"name": "r²SCAN+rVV10, with Bader's analysis of the density", "program": "our DFT code", "known_error": "In our tests on over 100 crystals, our DFT code's and VASP's mean charges of an element differed by 0.01 e in the median, and by about 0.3 e at most, in perchlorates, where our DFT code's match a calculation with all the electrons."}, "notes": ["Sites are numbered by element in the order of the structure's list, and are given only where an element's atoms differ by 0.05 e or more.", "A Bader charge is not an oxidation state: in a salt it's usually smaller, and in an alloy it also counts how the atoms share the space.", "Our own script averages the atoms' charges, and gives any maximum of the density on a bond between two like atoms of a non-metal or metalloid to those atoms.", "The remaining notes are on the crystal's structure and ground state.", "Without a U, the gap in r²SCAN+rVV10 of a compound with moments on an open d shell can be several times too narrow.", "r²SCAN+rVV10 can choose the wrong magnetic order, or give one to a crystal that really has none."], "caution": "The crystal's structure or ground state is in some doubt; see the notes after the results.", "structure": {"cell": {"a": 6.189, "b": 6.655, "c": 8.868, "alpha": 90.14, "beta": 90.72, "gamma": 110.45}, "sites": [["Ag", "2i", 0.0106, 0.5099, 0.234], ["Ba", "1a", 0, 0, 0], ["Ru", "1b", 0, 0, 0.5], ["Br", "2i", 0.2264, 0.7637, 0.4972], ["Br", "2i", 0.2588, 0.2351, 0.306], ["Br", "2i", 0.2637, 0.2313, 0.6994], ["Br", "2i", 0.3031, 0.6928, 0.9937]], "relaxed_in": "r²SCAN+rVV10", "starting_structure": "a calculated one from the Alexandria database"}, "values": {"mean_charges_e": {"Ag": 0.51, "Ba": 1.57, "Ru": 1.06, "Br": -0.46}, "charges_of_unlike_sites_e": {"Br1": -0.32, "Br2": -0.44, "Br3": -0.45, "Br4": -0.61}, "mean_basin_volumes_Å3": {"Ag": 20.4, "Ba": 27.5, "Ru": 14.1, "Br": 32.5}}, "ground_state": {"method": "r²SCAN+rVV10", "program": "our DFT code", "energy_above_hull_meV_per_atom": 43, "magnetic_order": "antiferromagnetic"}, "notes_on_the_results": {"notes": ["The remaining notes are on the crystal's structure and ground state.", "The ground state leaves out spin–orbit coupling, which is strong on Ru, and can change or remove the moments, and with them the order and any gap."]}, "run_times": {"this_property": ["Our DFT code, r²SCAN+rVV10 single point with Bader charges (24 atoms, 60 k-points, spin-polarised): 3.7 min on 16 vCPUs (Intel Xeon)."]}}